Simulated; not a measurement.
{"material": "SrZrO₃/KNbO₃ on SrSn₀.₇₅Ti₀.₂₅O₃(001)", "family": "junctions of perovskite oxides", "design": {"substrate": "SrSn0.75Ti0.25O3", "face": "001", "first": "SrZrO3", "second": "KNbO3"}, "junction": "SrZrO₃/KNbO₃ on SrSn₀.₇₅Ti₀.₂₅O₃(001)", "structure": "perovskite", "substrate": "SrSn₀.₇₅Ti₀.₂₅O₃", "face": "(001)", "method": {"program": "dft", "version": "0.2.0 for most permittivities and relaxations of superlattices", "settings": "PAW at 520 eV. Each layer is relaxed in r²SCAN as a strained bulk crystal. Its band edges are those of a dielectric-dependent hybrid, which is PBE0 with its share of exact exchange set once to the inverse of the layer's electronic permittivity in r²SCAN. r²SCAN adds the shifts from a finer k-mesh and from spin–orbit coupling. The potentials at the atoms of an r²SCAN superlattice line up the two layers, whose middles are held while the interfaces relax, and the barriers are the mean of its two interfaces'."}, "check_against_measurements": {"summary": "The barrier for holes was compared with five measured junctions (Schafranek et al., 2011; Treske et al., 2015; Baniecki et al., 2017; Kim et al., 2019; Hoffmann et al., 2026), which are too few for a verdict. Two of the five are photoemission values that their authors think 0.3 and 0.4 eV too small, and two more junctions were left out since laboratories disagree. Its mean error was 0.58 eV in a value, more than the measured values' mean size of 0.34 eV, and 0.43 eV in a change between two junctions, which beats predicting no change (0.73 eV) only through one of the five. Two barriers calculated as 1.1 eV were measured as 0.16 and 0.30 eV, and one calculated as −0.54 eV as 0.15 eV. HSE06, which hadn't been chosen beforehand, did better on the same five, with 0.37 eV in a value and 0.16 eV in a change. The barrier for electrons did worse than predicting no change, with a mean error of 1.2 eV on six junctions, whose values were derived from valence offsets and gaps, or from tunnelling fits that their authors call underestimates (Kim et al., 2017 and 2019; Cho et al., 2021). Alloys and the gaps are unchecked.", "properties": {"barrier for holes": {"bar": "missed, with too few cases, an error in a change of 0.43 eV, against a bar of 0.35 and 0.73 for predicting no change, and an error in a value of 0.58 eV, against a bar of 0.17", "least_change_taken_as_resolved": "0.75 eV"}}, "failed": {"barrier for electrons": "an error in a change of 0.83 eV, against a bar of 0.13 and 0.27 for predicting no change"}}, "warnings": "An alloy is one small ordered cell, the interfaces are undoped, and the atoms don't vibrate. Whether a layer could be grown, or would relax its strain, separate or take another structure, is untested. Each bulk layer keeps a centre of inversion, so a ferroelectric is calculated unpolarised. The superlattice's free planes can polarise. In five junctions with a titanate, barring their moves in the plane changed the r²SCAN line-up by up to 0.05 eV. Relaxed in the DFT code's r²SCAN, eleven alloys' lattice constants lay from 0.1% below to 0.8% above the interpolated ones, so an alloy's strains can be out by that much. Two B cations in equal amounts are in rock-salt order, whose gap may be far from a random alloy's. The layers share an AO plane at one interface and a BO₂ plane at the other, and the barriers are the mean of the two. Those planes leave no charge even where the cations' valences differ, so any electron gas is left out.", "definitions": "The barrier for electrons is the second layer's conduction edge less the first's, and that for holes is the first's valence edge less the second's. Of the four methods, the last is the result, and the only one that the check against measurements speaks of. The substrate only sets the lattice in the plane. Strain is positive under tension, against a lattice that in an alloy is interpolated linearly between calculated ones.", "barriers_from_the_first_layer_into_the_second_eV": {"r²SCAN": {"electrons": -2.186, "holes": -0.118}, "HSE06": {"electrons": -2.292, "holes": -0.189}, "dielectric-dependent hybrid": {"electrons": -2.442, "holes": -0.539}, "that hybrid with spin–orbit coupling": {"electrons": -2.472, "holes": -0.531}}, "calculated_alignment": "straddling (type I)", "layers": [{"material": "SrZrO₃", "is_an_ordered_model_of_an_alloy": false, "strains_along_the_cell_vectors_in_the_plane_percent": [-2.39, -2.39], "principal_strains_in_the_plane_percent": [-2.39, -2.39], "strain_along_the_growth_percent": 1.82, "mean_bonds_A": {"Zr–O": 2.084}, "mean_B_O_B_angles_degrees": {"in the plane": 152.5, "across the plane": 160.3}, "electronic_permittivity_r2scan": 4.26, "share_of_exact_exchange": 0.235, "orbitals_of_the_edges_r2scan": {"valence": {"O 2p": 0.978, "Zr 4p": 0.005, "Sr 5s": 0.008}, "conduction": {"O 2p": 0.026, "Zr 4d": 0.974}}, "gap_eV": {"r²SCAN": 4.228, "HSE06": 5.283, "dielectric-dependent hybrid": 5.89, "that hybrid with spin–orbit coupling": 5.869}, "structure_before_relaxing_A": {"symbols": ["O", "O", "O", "O", "O", "O", "O", "O", "O", "O", "O", "O", "Zr", "Zr", "Zr", "Zr", "Sr", "Sr", "Sr", "Sr"], "cell": [[5.673, 0.0, 0.0], [0.0, 5.673, 0.0], [0.0, 0.0, 8.340258]], "positions": [[1.276425, 1.560075, -0.208491], [4.112925, 1.276425, 0.208491], [1.560075, 4.396575, -0.208491], [4.396575, 4.112925, 0.208491], [0.28367, 0.0, 2.085065], [2.55283, 2.8365, 2.085065], [1.276425, 1.560075, 4.378621], [4.112925, 1.276425, 3.961638], [1.560075, 4.396575, 4.378621], [4.396575, 4.112925, 3.961638], [-0.28367, 0.0, 6.255194], [3.12017, 2.8365, 6.255194], [0.0, 0.0, 0.0], [2.8365, 2.8365, 0.0], [0.0, 0.0, 4.170129], [2.8365, 2.8365, 4.170129], [2.8365, 0.0, 2.085065], [0.0, 2.8365, 2.085065], [2.8365, 0.0, 6.255194], [0.0, 2.8365, 6.255194]]}, "structure_after_relaxing_A": {"symbols": ["O", "O", "O", "O", "O", "O", "O", "O", "O", "O", "O", "O", "Zr", "Zr", "Zr", "Zr", "Sr", "Sr", "Sr", "Sr"], "cell": [[5.673, 0.0, 0.0], [0.0, 5.673, 0.0], [0.0, 0.0, 8.369364]], "positions": [[1.131202, 1.705331, 8.093541], [3.967702, 1.131169, 0.275823], [1.705298, 4.541831, 8.093541], [4.541798, 3.967669, 0.275823], [0.352641, 0.086151, 2.092341], [2.483859, 2.922651, 2.092341], [1.131202, 1.705331, 4.460506], [3.967702, 1.131169, 3.908859], [1.705298, 4.541831, 4.460506], [4.541798, 3.967669, 3.908859], [5.320359, -0.086151, 6.277023], [3.189141, 2.750349, 6.277023], [0.0, 0.0, -0.0], [2.8365, 2.8365, -0.0], [0.0, 0.0, 4.184682], [2.8365, 2.8365, 4.184682], [2.856513, -0.162651, 2.092341], [-0.020013, 2.673849, 2.092341], [2.816487, 0.162651, 6.277023], [0.020013, 2.999151, 6.277023]]}}, {"material": "KNbO₃", "is_an_ordered_model_of_an_alloy": false, "strains_along_the_cell_vectors_in_the_plane_percent": [0.37, 0.37], "principal_strains_in_the_plane_percent": [0.37, 0.37], "strain_along_the_growth_percent": -0.14, "mean_bonds_A": {"Nb–O": 2.002}, "mean_B_O_B_angles_degrees": {"in the plane": 180.0, "across the plane": 180.0}, "electronic_permittivity_r2scan": 5.75, "share_of_exact_exchange": 0.174, "orbitals_of_the_edges_r2scan": {"valence": {"O 2p": 1.0}, "conduction": {"Nb 4d": 1.0}}, "gap_eV": {"r²SCAN": 1.924, "HSE06": 2.802, "dielectric-dependent hybrid": 2.909, "that hybrid with spin–orbit coupling": 2.866}, "structure_before_relaxing_A": {"symbols": ["O", "O", "O", "O", "O", "O", "O", "O", "O", "O", "O", "O", "Nb", "Nb", "Nb", "Nb", "K", "K", "K", "K"], "cell": [[5.673, 0.0, 0.0], [0.0, 5.673, 0.0], [0.0, 0.0, 7.974236]], "positions": [[1.276425, 1.560075, -0.199384], [4.112925, 1.276425, 0.199384], [1.560075, 4.396575, -0.199384], [4.396575, 4.112925, 0.199384], [0.28361, 0.0, 1.993559], [2.55289, 2.8365, 1.993559], [1.276425, 1.560075, 4.186502], [4.112925, 1.276425, 3.787734], [1.560075, 4.396575, 4.186502], [4.396575, 4.112925, 3.787734], [-0.28361, 0.0, 5.980677], [3.12011, 2.8365, 5.980677], [0.0, 0.0, 0.0], [2.8365, 2.8365, 0.0], [0.0, 0.0, 3.987118], [2.8365, 2.8365, 3.987118], [2.8365, 0.0, 1.993559], [0.0, 2.8365, 1.993559], [2.8365, 0.0, 5.980677], [0.0, 2.8365, 5.980677]]}, "structure_after_relaxing_A": {"symbols": ["O", "O", "O", "O", "O", "O", "O", "O", "O", "O", "O", "O", "Nb", "Nb", "Nb", "Nb", "K", "K", "K", "K"], "cell": [[5.673, 0.0, 0.0], [0.0, 5.673, 0.0], [0.0, 0.0, 7.981066]], "positions": [[1.418264, 1.418253, 7.981069], [4.254764, 1.418247, -3e-06], [1.418236, 4.254753, 7.981069], [4.254736, 4.254747, -3e-06], [1e-06, 1.3e-05, 1.995266], [2.836499, 2.836513, 1.995266], [1.418264, 1.418253, 3.99053], [4.254764, 1.418247, 3.990536], [1.418236, 4.254753, 3.99053], [4.254736, 4.254747, 3.990536], [5.672999, -1.3e-05, 5.985799], [2.836501, 2.836487, 5.985799], [-0.0, -0.0, 0.0], [2.8365, 2.8365, 0.0], [-0.0, -0.0, 3.990533], [2.8365, 2.8365, 3.990533], [2.836515, -7e-06, 1.995266], [-1.5e-05, 2.836493, 1.995266], [2.836485, 7e-06, 5.985799], [1.5e-05, 2.836507, 5.985799]]}}], "superlattice": {"thicknesses_A": {"KNbO₃": 21.9, "SrZrO₃": 27.2}, "atoms_held": [1, 3, 6, 8, 11, 14, 17, 20, 23, 26, 29, 31, 34, 36, 39, 42, 45, 48, 51, 53, 56, 59, 63, 66, 70, 73, 76, 79, 82, 85, 89, 92, 95, 98, 102, 105, 108, 111, 115, 118], "structure_before_relaxing_A": {"symbols": ["O", "O", "O", "O", "O", "O", "O", "O", "O", "O", "O", "O", "O", "O", "O", "O", "O", "O", "O", "O", "O", "O", "O", "O", "O", "O", "O", "O", "O", "O", "O", "O", "O", "Nb", "Nb", "Nb", "Nb", "Nb", "Nb", "Nb", "Nb", "Nb", "Nb", "Nb", "K", "K", "K", "K", "K", "K", "K", "K", "K", "K", "K", "O", "O", "O", "O", "O", "O", "O", "O", "O", "O", "O", "O", "O", "O", "O", "O", "O", "O", "O", "O", "O", "O", "O", "O", "O", "O", "O", "O", "O", "O", "O", "O", "O", "O", "O", "O", "O", "O", "O", "Zr", "Zr", "Zr", "Zr", "Zr", "Zr", "Zr", "Zr", "Zr", "Zr", "Zr", "Zr", "Zr", "Sr", "Sr", "Sr", "Sr", "Sr", "Sr", "Sr", "Sr", "Sr", "Sr", "Sr", "Sr", "Sr"], "cell": [[5.673, 0.0, 0.0], [0.0, 5.673, 0.0], [0.0, 0.0, 49.148364]], "positions": [[1.418264, 1.418253, 3e-06], [1.418264, 1.418253, 7.981069], [1.418264, 1.418253, 15.962135], [4.254764, 1.418247, 7.981063], [4.254764, 1.418247, 15.962129], [1.418236, 4.254753, 3e-06], [1.418236, 4.254753, 7.981069], [1.418236, 4.254753, 15.962135], [4.254736, 4.254747, 7.981063], [4.254736, 4.254747, 15.962129], [1e-06, 1.3e-05, 1.995266], [1e-06, 1.3e-05, 9.976332], [1e-06, 1.3e-05, 17.957398], [2.836499, 2.836513, 1.995266], [2.836499, 2.836513, 9.976332], [2.836499, 2.836513, 17.957398], [1.418264, 1.418253, 3.99053], [1.418264, 1.418253, 11.971596], [1.418264, 1.418253, 19.952662], [4.254764, 1.418247, 3.990536], [4.254764, 1.418247, 11.971602], [4.254764, 1.418247, 19.952668], [1.418236, 4.254753, 3.99053], [1.418236, 4.254753, 11.971596], [1.418236, 4.254753, 19.952662], [4.254736, 4.254747, 3.990536], [4.254736, 4.254747, 11.971602], [4.254736, 4.254747, 19.952668], [5.672999, 5.672987, 5.985799], [5.672999, 5.672987, 13.966865], [2.836501, 2.836487, 5.985799], [2.836501, 2.836487, 13.966865], [2.836501, 2.836487, 21.947931], [-0.0, 0.0, 0.0], [-0.0, 0.0, 7.981066], [-0.0, 0.0, 15.962132], [2.8365, 2.8365, 7.981066], [2.8365, 2.8365, 15.962132], [-0.0, 0.0, 3.990533], [-0.0, 0.0, 11.971599], [-0.0, 0.0, 19.952665], [2.8365, 2.8365, 3.990533], [2.8365, 2.8365, 11.971599], [2.8365, 2.8365, 19.952665], [2.836515, 5.672993, 1.995266], [2.836515, 5.672993, 9.976332], [2.836515, 5.672993, 17.957398], [5.672985, 2.836493, 1.995266], [5.672985, 2.836493, 9.976332], [5.672985, 2.836493, 17.957398], [2.836485, 7e-06, 5.985799], [2.836485, 7e-06, 13.966865], [1.5e-05, 2.836507, 5.985799], [1.5e-05, 2.836507, 13.966865], [1.5e-05, 2.836507, 21.947931], [1.131202, 1.705331, 23.764449], [1.131202, 1.705331, 32.133813], [1.131202, 1.705331, 40.503177], [3.967702, 1.131169, 24.316095], [3.967702, 1.131169, 32.685459], [3.967702, 1.131169, 41.054823], [3.967702, 1.131169, 0.275823], [1.705298, 4.541831, 23.764449], [1.705298, 4.541831, 32.133813], [1.705298, 4.541831, 40.503177], [4.541798, 3.967669, 24.316095], [4.541798, 3.967669, 32.685459], [4.541798, 3.967669, 41.054823], [4.541798, 3.967669, 0.275823], [0.352641, 0.086151, 26.132613], [0.352641, 0.086151, 34.501977], [0.352641, 0.086151, 42.871341], [2.483859, 2.922651, 26.132613], [2.483859, 2.922651, 34.501977], [2.483859, 2.922651, 42.871341], [1.131202, 1.705331, 28.500778], [1.131202, 1.705331, 36.870142], [1.131202, 1.705331, 45.239506], [3.967702, 1.131169, 27.949131], [3.967702, 1.131169, 36.318495], [3.967702, 1.131169, 44.687859], [1.705298, 4.541831, 28.500778], [1.705298, 4.541831, 36.870142], [1.705298, 4.541831, 45.239506], [4.541798, 3.967669, 27.949131], [4.541798, 3.967669, 36.318495], [4.541798, 3.967669, 44.687859], [5.320359, 5.586849, 21.947931], [5.320359, 5.586849, 30.317295], [5.320359, 5.586849, 38.686659], [5.320359, 5.586849, 47.056023], [3.189141, 2.750349, 30.317295], [3.189141, 2.750349, 38.686659], [3.189141, 2.750349, 47.056023], [-0.0, -0.0, 24.040272], [-0.0, -0.0, 32.409636], [-0.0, -0.0, 40.779], [2.8365, 2.8365, 24.040272], [2.8365, 2.8365, 32.409636], [2.8365, 2.8365, 40.779], [2.8365, 2.8365, -0.0], [-0.0, -0.0, 28.224954], [-0.0, -0.0, 36.594318], [-0.0, -0.0, 44.963682], [2.8365, 2.8365, 28.224954], [2.8365, 2.8365, 36.594318], [2.8365, 2.8365, 44.963682], [2.856513, 5.510349, 26.132613], [2.856513, 5.510349, 34.501977], [2.856513, 5.510349, 42.871341], [5.652987, 2.673849, 26.132613], [5.652987, 2.673849, 34.501977], [5.652987, 2.673849, 42.871341], [2.816487, 0.162651, 21.947931], [2.816487, 0.162651, 30.317295], [2.816487, 0.162651, 38.686659], [2.816487, 0.162651, 47.056023], [0.020013, 2.999151, 30.317295], [0.020013, 2.999151, 38.686659], [0.020013, 2.999151, 47.056023]]}, "structure_after_relaxing_A": {"symbols": ["O", "O", "O", "O", "O", "O", "O", "O", "O", "O", "O", "O", "O", "O", "O", "O", "O", "O", "O", "O", "O", "O", "O", "O", "O", "O", "O", "O", "O", "O", "O", "O", "O", "Nb", "Nb", "Nb", "Nb", "Nb", "Nb", "Nb", "Nb", "Nb", "Nb", "Nb", "K", "K", "K", "K", "K", "K", "K", "K", "K", "K", "K", "O", "O", "O", "O", "O", "O", "O", "O", "O", "O", "O", "O", "O", "O", "O", "O", "O", "O", "O", "O", "O", "O", "O", "O", "O", "O", "O", "O", "O", "O", "O", "O", "O", "O", "O", "O", "O", "O", "O", "Zr", "Zr", "Zr", "Zr", "Zr", "Zr", "Zr", "Zr", "Zr", "Zr", "Zr", "Zr", "Zr", "Sr", "Sr", "Sr", "Sr", "Sr", "Sr", "Sr", "Sr", "Sr", "Sr", "Sr", "Sr", "Sr"], "cell": [[5.673, 0.0, 0.0], [0.0, 5.673, 0.0], [0.0, 0.0, 49.148364]], "positions": [[1.320858, 1.43946, -0.285794], [1.418264, 1.418253, 7.981069], [1.381067, 1.41307, 15.95482], [4.254764, 1.418247, 7.981063], [4.220293, 1.425063, 15.969941], [1.440516, 4.357844, -0.296365], [1.418236, 4.254753, 7.981069], [1.381903, 4.261202, 15.950289], [4.254736, 4.254747, 7.981063], [4.219936, 4.249876, 15.966751], [0.088443, -0.00073, 1.958749], [1e-06, 1.3e-05, 9.976332], [-0.00708, -0.007788, 17.955844], [2.803236, 2.838767, 2.049389], [2.836499, 2.836513, 9.976332], [2.773491, 2.841972, 17.943861], [1.447335, 1.416542, 4.019078], [1.418264, 1.418253, 11.971596], [1.425276, 1.384063, 20.011757], [4.296687, 1.407655, 3.970137], [4.254764, 1.418247, 11.971602], [4.2274, 1.425304, 19.896192], [1.444778, 4.254318, 4.020675], [1.418236, 4.254753, 11.971596], [1.403713, 4.273904, 20.017703], [4.294393, 4.268131, 3.97068], [4.254736, 4.254747, 11.971602], [4.190844, 4.29211, 19.930044], [5.674749, 5.673497, 5.982242], [5.672999, 5.672987, 13.966865], [2.868333, 2.836588, 6.001608], [2.836501, 2.836487, 13.966865], [2.909786, 2.783892, 21.887619], [-0.027943, 0.01941, -0.013907], [0.0, 0.0, 7.981066], [0.133557, -7.5e-05, 15.958354], [2.8365, 2.8365, 7.981066], [2.967404, 2.837864, 15.962363], [-0.124611, 0.000237, 4.003926], [0.0, 0.0, 11.971599], [0.11393, 0.009699, 19.955358], [2.691903, 2.836781, 3.986062], [2.8365, 2.8365, 11.971599], [2.964486, 2.850713, 19.950111], [2.811031, 5.675975, 2.001042], [2.836515, 5.672993, 9.976332], [2.892966, 5.679393, 17.927451], [5.622439, 2.836861, 1.999719], [5.672985, 2.836493, 9.976332], [5.734784, 2.839591, 17.948864], [2.808678, -0.000189, 6.003944], [2.836485, 7e-06, 13.966865], [-0.033653, 2.836404, 6.002241], [1.5e-05, 2.836507, 13.966865], [0.036191, 2.867757, 21.979259], [1.140282, 1.696859, 24.013175], [1.131202, 1.705331, 32.133813], [1.129144, 1.706501, 40.510881], [3.972446, 1.126213, 24.145195], [3.967702, 1.131169, 32.685459], [3.961119, 1.12556, 41.046404], [4.22747, 1.319797, -0.032774], [1.765386, 4.59073, 23.80793], [1.705298, 4.541831, 32.133813], [1.706486, 4.544277, 40.508553], [4.510123, 4.003095, 24.327577], [4.541798, 3.967669, 32.685459], [4.54809, 3.96124, 41.044401], [4.360399, 4.224313, -0.046598], [0.297998, 0.037234, 26.140742], [0.352641, 0.086151, 34.501977], [0.325608, 0.077875, 42.872072], [2.54224, 2.932508, 26.142228], [2.483859, 2.922651, 34.501977], [2.507198, 2.921032, 42.864347], [1.134679, 1.706241, 28.484769], [1.131202, 1.705331, 36.870142], [1.082071, 1.749698, 45.174998], [3.962023, 1.12009, 27.950989], [3.967702, 1.131169, 36.318495], [3.944999, 1.107247, 44.739927], [1.714898, 4.545443, 28.490573], [1.705298, 4.541831, 36.870142], [1.746369, 4.583587, 45.183253], [4.568849, 3.944925, 28.007684], [4.541798, 3.967669, 36.318495], [4.561288, 3.946801, 44.753096], [5.502856, 5.67356, 21.882383], [5.325407, 5.595341, 30.322459], [5.320359, 5.586849, 38.686659], [5.436124, 5.642109, 47.068051], [3.186075, 2.743866, 30.323038], [3.189141, 2.750349, 38.686659], [3.084434, 2.776027, 47.034618], [0.038754, -0.023963, 24.064086], [0.0, 0.0, 32.409636], [-0.004752, 0.000896, 40.775336], [2.817813, 2.830866, 24.06882], [2.8365, 2.8365, 32.409636], [2.839291, 2.838215, 40.77218], [2.823071, 2.860656, -0.037488], [-0.002624, -0.000172, 28.235393], [0.0, 0.0, 36.594318], [0.013408, -0.009054, 44.962196], [2.849529, 2.842858, 28.23639], [2.8365, 2.8365, 36.594318], [2.818616, 2.825195, 44.951096], [2.861893, 5.544193, 26.088365], [2.856513, 5.510349, 34.501977], [2.849409, 5.517027, 42.875133], [5.671249, 2.69351, 26.142413], [5.652987, 2.673849, 34.501977], [5.654406, 2.679963, 42.878446], [2.91428, 0.066768, 21.952847], [2.817267, 0.162322, 30.315691], [2.816487, 0.162651, 38.686659], [2.846564, 0.083353, 47.082162], [0.02225, 2.997496, 30.315408], [0.020013, 2.999151, 38.686659], [-0.024835, 2.917692, 47.081358]]}}, "run_times": ["r²SCAN relaxation of a strained layer in the DFT code, 4 runs (20 atoms): 38 to 71 s each on 16 vCPUs (AMD EPYC, Intel Xeon).", "r²SCAN bands and permittivity of a strained layer in the DFT code, 2 runs (20 atoms): 44 to 76 s each on 16 vCPUs (AMD EPYC).", "r²SCAN, HSE06, dielectric-dependent hybrid and spin–orbit levels of a strained layer in the DFT code, 2 runs (20 atoms): 64 to 204 s each on 16 vCPUs (AMD EPYC, Intel Xeon).", "r²SCAN relaxation of the superlattice (120 atoms): 217 s on 16 vCPUs (AMD EPYC)."]}